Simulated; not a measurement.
{"formula": "Na2AgSbCl6", "space_group": "R3", "property": "refractive index and optical absorption", "method": {"name": "r²SCAN+rVV10 by independent particles, moved to HSE06's gap, without excitons, local fields, phonons or spin–orbit coupling", "program": "dft", "known_error": "In our tests on 54 crystals with direct gaps over 1.2 eV, it missed the refractive index measured below the gap by 3% on average, while Abbe numbers were about a quarter too high, and absorption near the edge was often only half the measured."}, "notes": ["If p, d or f levels of Sb form a band edge, spin–orbit coupling mixes them, which can brighten a weak or forbidden transition, though not one that parity forbids.", "The onsets share the error of HSE06's gap. In our tests on 80 compounds of Cu or Ag, HSE06 missed the measured gap by 0.35 eV on average, and was usually too narrow.", "Coordinates of k are in the reciprocal axes of the conventional cell.", "The remaining notes are on the crystal's structure and ground state.", "r²SCAN+rVV10 puts Cu's and Ag's filled d levels too high, so such a compound's gap is typically 1 to 2 eV too narrow, and can close."], "caution": "Some of these results are doubtful; see the notes after them.", "structure": {"cell": {"a": 6.873, "c": 18.449}, "sites": [["Na", "3a", 0, 0, 0], ["Na", "3a", 0, 0, 0.4921], ["Ag", "3a", 0, 0, 0.1974], ["Sb", "3a", 0, 0, 0.6895], ["Cl", "9b", 0.0351, 0.3463, 0.7656], ["Cl", "9b", 0.0346, 0.6746, 0.2658]], "relaxed_in": "r²SCAN+rVV10", "starting_structure": "a calculated one from the Alexandria database"}, "values": {"refractive_index_at_long_wavelengths": 1.98, "electronic_permittivity": 3.93, "refractive_index_at_589_nm": 2.07, "refractive_index_at_589_nm_by_polarisation": {"across c": 2.07, "along c": 2.08}, "birefringence_at_long_wavelengths": 0.01, "birefringence_at_589_nm": 0.014, "abbe_number": 14, "onset_of_direct_absorption_at_1_per_μm_eV": 3.88, "onset_above_band_gap_eV": 0.5, "onset_of_direct_absorption_at_10_per_μm_eV": 3.9, "direct_absorption_at_589_nm_per_μm": 0, "efficiency_of_an_ideal_solar_cell_0.5_μm_thick_by_direct_absorption_percent": 0.1}, "ground_state": {"method": "r²SCAN+rVV10", "program": "dft", "energy_above_hull_meV_per_atom": 30, "magnetic_order": "none"}, "notes_on_the_results": {"notes": ["Every transition is moved up by 0.68 eV, which makes the least direct gap 3.88 eV, as in HSE06. The band gap in HSE06 is 3.38 eV, and without phonons nothing is absorbed between the two.", "The transition across r²SCAN+rVV10's least direct gap, at a point near k = (0.58, −0.34, 0.81), is weak: its Kane energy 2|p|²/m is 0.95 eV, as a mean over polarisations (1.1 across c and 0.71 along c). The first transition at that point whose mean Kane energy is 1 eV or more lies 0.49 eV higher. But absorption is strong just above that gap, so the transition across the least direct gap doesn't describe the edge.", "Up to 11 eV, the mean ε₂, smoothed by 0.1 eV, has peaks of 5.5 at 4.6 eV, 3.6 at 6.4 eV and 4.3 at 10.6 eV.", "Spin–orbit coupling, which is left out, narrows the least direct gap by 0.22 eV, and may move the onsets by as much."]}, "run_times": {"this_property": ["HSE06 single point with band energies (10 atoms, 50 k-points, bands at 3 k-points): 40 s on 16 vCPUs (Intel Xeon).", "r²SCAN+rVV10 single point with independent-particle optics (10 atoms, 4×4×4 k-mesh, 94 bands, k·p interpolation between the k-points): 20 s on 4 vCPUs (AMD EPYC).", "r²SCAN+rVV10 single point with independent-particle optics (10 atoms, 4×4×4 k-mesh, 1 k-point for the optics, 21 empty bands): 16 s on 4 vCPUs (AMD EPYC).", "Together these used 13 vCPU-minutes."]}}